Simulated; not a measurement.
{"formula": "Hg3SnTe2F6", "space_group": "P-3m1", "property": "spin–orbit splittings at the band edges", "method": {"name": "r²SCAN with spin–orbit coupling", "program": "dft", "known_error": "In our tests on 11 semiconductors with no atom heavier than tellurium, r²SCAN's split-off energies were typically 5% under the measured ones (in Carrier and Wei, arXiv:cond-mat/0403409), while its gaps are usually too narrow, and its spin splittings have had only one test against measurement (Sakano et al., arXiv:1205.3005)."}, "notes": ["The bands, and so the gap, were made self-consistent with spin–orbit coupling, with no atom moved.", "The crystal has an inversion, which with time reversal keeps every level twofold, so no band's spins are split.", "Coordinates of k are in the reciprocal axes of the conventional cell.", "The remaining notes are on the crystal's structure and ground state.", "The gap of a halide in r²SCAN+rVV10 is typically 25 to 35% too narrow, by our tests.", "With spin–orbit coupling a gap in r²SCAN+rVV10 is usually too narrow, so it needn't be nearer the real one than the gap without."], "caution": "The crystal's structure or ground state is in some doubt; see the notes after the results.", "structure": {"cell": {"a": 7.897, "c": 4.661}, "sites": [["Hg", "3e", 0.5, 0, 0], ["Sn", "1b", 0, 0, 0.5], ["Te", "2d", "1/3", "2/3", 0.2942], ["F", "6i", 0.1201, 0.8799, 0.2648]], "relaxed_in": "r²SCAN+rVV10", "starting_structure": "a calculated one, made by putting other elements into a structure from the Materials Project or the Crystallography Open Database and relaxing it with the learned potential PET-OMat"}, "values": {"r²SCAN_gap_without_the_coupling_eV": 2.82, "r²SCAN_gap_with_the_coupling_eV": 2.72, "valence_top_at": "M", "conduction_bottom_at": "near k = (0, 0, 0.07)", "valence_spin_splitting_meV": 0, "valence_spin_splitting_coefficient_α_eV_Å": 0, "conduction_spin_splitting_meV": 0, "conduction_spin_splitting_coefficient_α_eV_Å": 0}, "ground_state": {"method": "r²SCAN+rVV10", "program": "dft", "energy_above_hull_meV_per_atom": 52, "magnetic_order": "none"}, "notes_on_the_results": {"notes": ["Without the coupling, the valence edge at M has three levels within 123 meV. With it, the second pair of levels there lies 172 meV lower than the first, and the third 400 meV lower. The closest fit to one threefold level has a split-off energy of 302 meV. That doesn't count as a value, since the fit misses one of the levels by 52 meV.", "Without the coupling, the conduction edge isn't a threefold level that lies clear of the other bands, so it gets no split-off energy.", "The remaining notes are on the crystal's structure and ground state.", "The crystal's relaxation moved far from the starting structure.", "The crystal lies 52 meV per atom above another structure of this formula, one from Alexandria in space group C2/m."]}, "run_times": {"this_property": ["r²SCAN single point, 2 runs (12 atoms): 10 s (36 k-points) and 17 s (200 k-points) on 4 vCPUs (Intel Xeon).", "r²SCAN single point with band energies, 3 runs (12 atoms, 36 k-points): from 16 s (bands at 25 k-points) to 21 s (bands at 55 k-points) on 4 vCPUs (Intel Xeon), summing to 55 s.", "r²SCAN+SOC single point with band energies (12 atoms, 36 k-points, with a search for the band edges over many further k-points): 11 s on 16 vCPUs (Intel Xeon).", "Together these used 8.4 vCPU-minutes."]}}